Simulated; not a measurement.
{"formula": "YRhIn", "space_group": "P-62m", "property": "relaxed structure and formation energy", "method": {"name": "r²SCAN", "program": "dft", "known_error": "On alloys and other crystals with few anions or none in our tests, it missed measured formation enthalpies by 0.05 eV per atom and volumes by 1.5% on average. Its competing phases and elements may have used one too. Put on one zero, their energies agreed within 0.13 meV per atom in nine of ten, but about one magnetic run in fifty ended in another state."}, "notes": ["A learned potential took the relaxation's first steps, and DFT finished it. No distortion of lower symmetry was looked for, except any that an order of spins or orbitals brings, so the crystal may be unstable against one.", "The hull is built from a list of measured and predicted phases of these elements, in the same method. Most of those were relaxed by a learned potential and then loosely by DFT, which in a few left the potential's cell as it was.", "In our tests the cohesive energies of 22 transition metals missed by 0.4 eV per atom on average, and a compound carries its elements' errors in proportion.", "The states at the Fermi level are averaged over about 0.1 eV.", "A label such as Rh1 counts that element's sites, in the structure's order.", "The formation energy is relative to hcp Y (ferromagnetic in r²SCAN, unlike the real metal; the moments lower it by about 40 meV per atom), fcc Rh and tetragonal In.", "A real form can lie above another if it is made at high pressure or temperature. DFT can also misrank two forms, as r²SCAN puts rutile above anatase, and hcp Co above bcc."], "values": {"formation_energy_eV_per_atom": -0.833, "energy_above_hull_meV_per_atom": 6, "cohesive_energy_eV_per_atom": 4.82, "band_gap_eV": 0.0, "states_at_fermi_level_per_eV_per_atom": 0.59, "unenhanced_sommerfeld_coefficient_mJ_per_K2_per_mol_of_atoms": 1.4, "density_g_per_cm3": 8.03, "volume_Å3_per_atom": 21.13, "magnetic_order": "none", "dimensions_of_bonding": 3, "is_polar": false, "nearest_neighbours_Å": {"Rh–In": 2.74, "Y–Rh": 3.0}, "neighbours": {"Y": "5 Rh (4 at 3.00 and 1 at 3.05 Å) and 6 In (2 at 3.20 and 4 at 3.31 Å)", "Rh1": "6 In at 2.74 Å and 3 Y at 3.05 Å", "Rh2": "3 In at 2.83 Å and 6 Y at 3.00 Å", "In": "4 Rh (2 at 2.74 and 2 at 2.83 Å), 6 Y (2 at 3.20 and 4 at 3.31 Å) and 2 In at 3.31 Å"}, "shortest_distances_of_other_pairs_Å": {"Y–Y": 3.92, "Rh–Rh": 3.92}, "lowest_mixture_of_other_formulas": [{"formula": "Y3Rh2In4", "space_group": "P-6", "share_of_atoms": 0.5, "formation_energy_eV_per_atom": -0.789, "structure_is_by_analogy": true}, {"formula": "Y2Rh2In", "space_group": "Immm", "share_of_atoms": 0.278, "formation_energy_eV_per_atom": -0.844, "structure_is_from": "Alexandria"}, {"formula": "YRh2In", "space_group": "Fm-3m", "share_of_atoms": 0.222, "formation_energy_eV_per_atom": -0.81, "structure_is_from": "the Materials Project"}], "energy_above_that_mixture_meV_per_atom": -24}, "structure": {"cell": {"a": 7.484, "c": 3.921}, "sites": [["Y", "3f", 0.407, 0, 0], ["Rh", "1a", 0, 0, 0], ["Rh", "2d", "1/3", "2/3", 0.5], ["In", "3g", 0.7443, 0, 0.5]], "relaxed_in": "r²SCAN", "before_relaxation": {"source": "a calculated one from the Materials Project", "space_group": "P-62m", "cell": {"a": 7.472, "c": 3.944}, "sites": [["Y", "3f", 0.407, 0, 0], ["Rh", "1a", 0, 0, 0], ["Rh", "2d", "1/3", "2/3", 0.5], ["In", "3g", 0.7448, 0, 0.5]]}}, "notes_on_the_results": {"notes": ["The crystal lies 6 meV per atom above another structure of this formula, one built by analogy with a form of LuRhIn, in space group Pnma. That structure has a formation energy of −0.839 eV per atom and 21.1 Å³ per atom, and is listed with 12 atoms in its primitive cell. On its own mesh of k-points, that structure's gap is zero in r²SCAN.", "The relaxed crystal is itself among the listed phases, one from the Materials Project, and the Materials Project or the COD lists a sample in its space group.", "No lower state came from starting with parallel or opposed spins."]}, "run_times": {"relaxation_and_ground_state": ["r²SCAN single point, 14 runs: from 7 s (9 atoms, 225 k-points, light settings) to 2.8 min (18 atoms, 180 k-points, spin-polarised, light settings) on 4 vCPUs, summing to 8.4 min.", "r²SCAN relaxation, 2 runs (9 atoms, 5 steps): 16 s (250 k-points) and 85 s (637 k-points) on 4 vCPUs.", "r²SCAN single point with band energies (9 atoms, 270 k-points, bands at 128 k-points): 68 s on 4 vCPUs (Intel Xeon Platinum 8375C).", "Together these used 45 vCPU-minutes."]}}